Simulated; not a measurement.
{"formula": "Mn3FeP4", "space_group": "Pm", "property": "electric field gradients and quadrupole couplings", "method": {"name": "r²SCAN", "program": "dft", "known_error": "In our tests on 74 crystals, none a known magnet or with a U, 83 quadrupole couplings lay typically 10% from the measured ones, but small ones can be far off, and in four salts with nearly degenerate d orbitals Fe's Mössbauer splittings were mostly 1.6 to 3 times too large."}, "notes": ["The gradients are for atoms at rest. Vzz is the tensor's principal value of largest size. A coupling is the size of eQVzz/h, for the isotope's tabulated quadrupole moment Q (Stone, IAEA, INDC(NDS)-0833, 2021). A site's number counts its element's sites in the structure's order.", "At Fe, P1, P2, P3 and P4, a coarser mesh of k-points may change the gradient by up to a quarter, or by 0.04 × 10²¹ V/m² where it is small.", "The gradients are those of the magnetic state, whose order, uneven filling of the orbitals or slight distortion can give a site a gradient or an asymmetry that the structure's symmetry forbids. Where it makes a site's atoms differ, the largest is given. An NQR line leaves out the hyperfine field of that order, which would split it.", "The remaining notes are on the crystal's structure and ground state.", "r²SCAN puts the magnetic metals Cr, Fe and Co too low in energy beside many of their compounds, so one that has been made can seem unstable, most of all where that element is among its competing phases.", "r²SCAN can give a metal moments that are too large, or that the real one lacks, and can choose the wrong order."], "caution": "Some of these results are doubtful; see the notes after them.", "values": {"sites": {"Mn1": {"Vzz_1e21_V_per_m2": 2.21, "asymmetry": 0.5, "Vzz_axis": "along b", "isotope": "55Mn", "quadrupole_coupling_size_MHz": 17.6, "highest_NQR_line_MHz": 5.06}, "Mn2": {"Vzz_1e21_V_per_m2": 2.7, "asymmetry": 0.65, "Vzz_axis": "along b", "isotope": "55Mn", "quadrupole_coupling_size_MHz": 21.5, "highest_NQR_line_MHz": 6.03}, "Mn3": {"Vzz_1e21_V_per_m2": -3.45, "asymmetry": 0.67, "Vzz_axis": "towards a neighbouring P", "isotope": "55Mn", "quadrupole_coupling_size_MHz": 27.5, "highest_NQR_line_MHz": 7.69}, "Fe": {"Vzz_1e21_V_per_m2": -5.11, "asymmetry": 0.82}, "P1": {"Vzz_1e21_V_per_m2": -3.07, "asymmetry": 0.76}, "P2": {"Vzz_1e21_V_per_m2": -4.56, "asymmetry": 0.85}, "P3": {"Vzz_1e21_V_per_m2": -4.46, "asymmetry": 0.39}, "P4": {"Vzz_1e21_V_per_m2": -4.62, "asymmetry": 0.47}}}, "structure": {"cell": {"a": 5.198, "b": 3.183, "c": 5.83, "beta": 90.17}, "sites": [["Mn", "1a", 0, 0, 0], ["Mn", "1a", 0.4984, 0, 0.0947], ["Mn", "1b", 0.0085, 0.5, 0.6057], ["Fe", "1b", 0.5082, 0.5, 0.4905], ["P", "1a", 0.3099, 0, 0.7199], ["P", "1a", 0.8126, 0, 0.3755], ["P", "1b", 0.1856, 0.5, 0.2356], ["P", "1b", 0.6943, 0.5, 0.8642]], "relaxed_in": "r²SCAN", "starting_structure": "a calculated one from the Materials Project"}, "ground_state": {"method": "r²SCAN", "program": "dft", "energy_above_hull_meV_per_atom": 4, "magnetic_order": "antiferromagnetic"}, "notes_on_the_results": {"notes": ["By Löwdin's projections, Mn1's d orbitals hold 5.98 electrons, and dxy + dx²−y² − (dxz + dyz)/2 − dz² is +0.01, with z along the axis of Vzz; Mn2's d orbitals hold 5.91 electrons, and dxy + dx²−y² − (dxz + dyz)/2 − dz² is +0.02, with z along the axis of Vzz; Mn3's d orbitals hold 6.06 electrons, and dxy + dx²−y² − (dxz + dyz)/2 − dz² is −0.13, with z along the axis of Vzz. These counts move charge from anions to cations, so they compare only between sites with like neighbours, and to about 0.03 electron. A positive imbalance makes Vzz more positive, but uneven p orbitals, which aren't counted, often outweigh it.", "Where the asymmetry is near 1, Vzz's sign and axis say little."]}, "run_times": {"this_property": ["r²SCAN single point with electric field gradients, 2 runs (16 atoms, spin-polarised): 1.9 min (462 k-points) and 3.6 min (936 k-points) on 16 vCPUs (AMD EPYC).", "r²SCAN single point (16 atoms, 512 k-points, spin-polarised): 2.3 min on 16 vCPUs (AMD EPYC).", "Together these used 2.1 vCPU-hours."]}}